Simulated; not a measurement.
{"formula": "Yb3Pd4Ge4", "space_group": "Immm", "property": "relaxed structure and formation energy", "method": {"name": "r²SCAN", "program": "our DFT code", "known_error": "On alloys and other crystals with few anions or none in our tests, it missed measured formation enthalpies by 0.05 eV per atom and volumes by 1.5% on average."}, "notes": ["A learned potential took the relaxation's first steps, and DFT finished it. No distortion of lower symmetry was looked for, except any that an order of spins or orbitals brings, so the crystal may be unstable against one.", "The values with spin–orbit coupling rest on a further run, with no atom moved and the spins started along c. All the others leave it out. In our tests on six compounds, our DFT code and VASP differed by 0.01 eV per atom on average in the coupling's effect on the formation energy.", "The hull is built from a list of measured and predicted phases of these elements, in the same method. Most of those were relaxed by a learned potential and then loosely by DFT, which in a few left the potential's cell as it was.", "In our tests the cohesive energies of 22 transition metals missed by 0.4 eV per atom on average, and a compound carries its elements' errors in proportion.", "The states at the Fermi level are averaged over about 0.1 eV.", "A label such as Yb1 counts that element's sites, in the structure's order.", "The formation energy is relative to fcc Yb, fcc Pd (ferromagnetic in r²SCAN, unlike the real metal; the moments lower that metal by about 10 meV per Pd atom) and diamond Ge.", "Our list of phases has no other structure of this formula, so none was compared.", "r²SCAN binds trivalent Yb too weakly, by about 0.6 eV for each Yb atom beyond its usual error, and divalent YbCl₂ by 0.4, in our tests against measurement. It also puts Yb's filled 4f levels too high, which narrows the gap of a compound of divalent Yb or closes it."], "caution": "Some of these results are doubtful; see the notes after them.", "structure": {"cell": {"a": 4.162, "b": 7.106, "c": 13.782}, "sites": [["Yb", "2a", 0, 0, 0], ["Yb", "4j", 0.5, 0, 0.3752], ["Pd", "8l", 0, 0.3015, 0.3247], ["Ge", "4h", 0, 0.1814, 0.5], ["Ge", "4i", 0, 0, 0.2208]], "relaxed_in": "r²SCAN", "before_relaxation": {"source": "a calculated one from the Materials Project", "space_group": "Immm", "cell": {"a": 4.193, "b": 7.174, "c": 13.917}, "sites": [["Yb", "2a", 0, 0, 0], ["Yb", "4j", 0.5, 0, 0.3731], ["Pd", "8l", 0, 0.301, 0.3253], ["Ge", "4h", 0, 0.1774, 0.5], ["Ge", "4i", 0, 0, 0.2206]]}}, "values": {"formation_energy_eV_per_atom": -0.847, "energy_above_hull_meV_per_atom": 7, "cohesive_energy_eV_per_atom": 4.3, "band_gap_eV": 0.0, "states_at_fermi_level_per_eV_per_atom": 1.06, "unenhanced_sommerfeld_coefficient_mJ_per_K2_per_mol_of_atoms": 2.51, "density_g_per_cm3": 10.07, "volume_Å3_per_atom": 18.53, "magnetic_order": "ferromagnetic", "kind_of_order_is_decided_in_this_method": false, "net_moment_μB_per_formula_unit": 0.61, "formation_energy_with_spin_orbit_eV_per_atom": -0.864, "band_gap_with_spin_orbit_eV": 0.0, "dimensions_of_bonding": 3, "is_polar": false, "nearest_neighbours_Å": {"Pd–Ge": 2.56, "Yb–Ge": 2.98}, "neighbours": {"Yb1": "6 Ge (2 at 3.04 and 4 at 3.08 Å) and 8 Pd at 3.49 Å", "Yb2": "6 Ge (2 at 2.98 and 4 at 2.99 Å), 6 Pd (4 at 3.07 and 2 at 3.10 Å) and 1 Yb at 3.44 Å", "Pd": "4 Ge (1 at 2.56, 1 at 2.58 and 2 at 2.59 Å), 3 Pd (1 at 2.82 and 2 at 3.02 Å) and 5 Yb (2 at 3.07, 1 at 3.10 and 2 at 3.49 Å)", "Ge1": "2 Pd at 2.56 Å, 1 Ge at 2.58 Å and 6 Yb (4 at 2.99 and 2 at 3.08 Å)", "Ge2": "6 Pd (2 at 2.58 and 4 at 2.59 Å) and 3 Yb (2 at 2.98 and 1 at 3.04 Å)"}, "lowest_mixture_of_other_formulas": [{"formula": "YbPdGe", "space_group": "Pmmn", "share_of_atoms": 0.545, "formation_energy_eV_per_atom": -0.931, "structure_is_by_analogy": true}, {"formula": "YbPd2Ge2", "space_group": "I4/mmm", "share_of_atoms": 0.455, "formation_energy_eV_per_atom": -0.762, "structure_is_from": "the Materials Project"}], "energy_above_that_mixture_meV_per_atom": 7}, "repeats": [{"of": "relaxation and ground state", "report": ["It gave no result. It was stopped before it finished."], "run_times": {"this_calculation": ["The learned potential PET-OMat, finite-difference Hessian to precondition DFT's relaxation, 2 runs (11 atoms): 8 to 9 s each on 4 vCPUs."]}}], "notes_on_the_results": {"notes": ["The relaxed crystal is itself among the listed phases, one from the Materials Project, and the Materials Project or the COD lists a sample in its space group.", "The magnetic order is undecided, since the lowest states are too close to rank with confidence. DFT often gives a metal weak moments that the real one lacks, so this one's may not be real.", "Its states at the Fermi level have no value with spin–orbit coupling, since the ground state and the further runs with it and without it don't all have the same net moment, which may or may not be the coupling's doing."]}, "run_times": {"relaxation_and_ground_state": ["Our DFT code, r²SCAN single point, 7 runs (11 atoms): from 23 s (160 k-points, light settings) to 6.9 min (48 k-points, spin-polarised) on 4 vCPUs (AMD EPYC), summing to 18 min.", "Our DFT code, r²SCAN single point, 15 runs (spin-polarised): from 46 s (11 atoms, 240 k-points, light settings) to 10 min (11 atoms, 480 k-points) on 16 vCPUs (AMD EPYC), summing to 36 min.", "Our DFT code, r²SCAN single point (22 atoms, 240 k-points, spin-polarised): 13 min on 32 vCPUs (AMD EPYC).", "Our DFT code, r²SCAN relaxation (11 atoms, 192 k-points, spin-polarised, 7 steps): 3.6 min on 16 vCPUs (AMD EPYC).", "Our DFT code, r²SCAN single point with band energies (11 atoms, 480 k-points, bands at 171 k-points, spin-polarised): 8.1 min on 16 vCPUs (AMD EPYC).", "Our DFT code, r²SCAN single point with density of states, 2 runs (11 atoms, 135 k-points, 1,080-point k-mesh for the density of states, spin-polarised): 1.8 to 2.8 min each on 16 vCPUs (AMD EPYC).", "Our DFT code, r²SCAN+SOC single point with density of states (11 atoms, 135 k-points, 1,080-point k-mesh for the density of states): 9.7 min on 16 vCPUs (AMD EPYC).", "Together these used 25 vCPU-hours."]}}